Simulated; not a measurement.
{"formula": "Y3ScO6", "space_group": "Ia-3", "property": "point defect", "of": {"defect": "Mg on Y's site"}, "method": {"name": "HSE06 supercell at one k-point, with the atoms held where r²SCAN left them after a search in PBEsol, and corrected for its size", "program": "VASP 6.6.1, with our DFT code for the band gap and the permittivities, and pydefect 0.10.1 for the correction", "known_error": "Only two deep acceptors' levels were checked, which were 0.06 and 0.13 eV deeper than measured; it binds localised holes less deeply than our study in r²SCAN, by up to 2 eV in the widest gaps."}, "notes": ["This Mg has no valence electron left to give once the defect's charge is −1, so at +1 the further holes are on the host's atoms. Only the nearest neighbours are listed, so longer bonds may be left out.", "The remaining notes are on the crystal's structure and ground state.", "The gap in r²SCAN is typically 20 to 30% too narrow, by our tests."], "caution": "Some of these results are doubtful; see the notes after them.", "structure": {"cell": {"a": 10.421}, "sites": [["Y", "24d", 0.2856, 0, 0.25], ["Sc", "8a", 0, 0, 0], ["O", "48e", 0.0921, 0.1357, 0.6277]], "relaxed_in": "r²SCAN", "starting_structure": "an ordered model of a disordered alloy, made by putting other elements into a structure from the Materials Project or the Crystallography Open Database and relaxing it with the learned potential PET-OMat"}, "values": {"host_band_gap_eV": 5.37, "stable_charges": [1, -1], "transition_levels": [{"charges": "+1/-1", "above_valence_band_eV": 1.13, "below_conduction_band_eV": 4.24}]}, "ground_state": {"method": "r²SCAN", "program": "our DFT code", "energy_above_hull_meV_per_atom": 29, "magnetic_order": "none"}, "notes_on_the_results": {"notes": ["Charges from +3 to −1 were calculated, in a supercell of 80 atoms whose images lie 10.4 Å apart. There, at one mean-value k-point, away from Γ, VASP relaxed 14 defect structures with PBEsol, and then, with r²SCAN, the best at each charge that the defect held. A relaxation stops, often at its first step in the second functional, once it is predicted to gain under 4 meV more in the first or 8 meV in the second, and that gain is counted. One that runs out of steps may have up to 50 meV left. The size correction (after Kumagai and Oba) uses a static permittivity of 14.5.", "VASP then ran HSE06 on three of the defect's structures and on the perfect cell, with the atoms held. Those are the states that were stable in r²SCAN or might become so, and the hybrid hasn't tested any other charge. The valence-band top is the perfect cell's highest level, moved by r²SCAN's step from its k-point to the true top, and the gap of 5.4 eV is HSE06's by our DFT code.", "As the Fermi level rises through the gap, the defect's charge goes from +1 to −1. (+1/−1) lies 1.13 eV above the valence-band top and 4.24 eV below the conduction-band bottom. It takes more than one electron at once (negative U), and there the charge 0 lies 0.29 eV higher.", "Counting from the valence-band top, the study from r²SCAN's energies, in the same gap, has (+1/0) unsettled at 0.91 eV; (0/−1) at 1.17 eV. That study's energy at a charge of 0 isn't plain r²SCAN's, whose self-interaction tends to spread a carrier. The trapped hole's energy is taken from its orbital, as calculated in the same structure without that carrier.", "At a charge of −1, it has 6 O at 2.17 to 2.27 Å, where Y had 6 O at 2.25 to 2.29 Å. At a charge of +1, it has 6 O at 2.06 to 2.19 Å, where Y had 6 O at 2.25 to 2.29 Å, and lies 0.3 Å off the site, and 2 O atoms have moved 0.7 to 0.8 Å off their sites, and two O have formed a bond of 1.54 Å.", "With self-interaction taken out, the study in r²SCAN traps a hole 1.17 eV from the valence-band top, at a charge of 0. Methods can differ by half an eV or more on such a carrier, even on one structure.", "HSE06 often makes so wide a gap too narrow, by a few tenths of an eV or, in the widest, by over 2 eV, so levels may lie further from one edge or both than is given, and one just inside the true gap may be missed.", "The remaining notes are on the crystal's structure and ground state.", "The crystal lies 29 meV per atom above another structure of this formula, one built by analogy with a form of Ho₃ScO₆, in space group R-3."]}, "run_times": {"this_property": ["Our DFT code, r²SCAN single point (40 atoms, 3×3×3 k-mesh): 14 s on 4 vCPUs (Intel Xeon).", "Our DFT code, HSE06 single point with band energies (40 atoms, 2×2×2 k-mesh, bands at 1 k-point): 62 s on 16 vCPUs (AMD EPYC).", "Our DFT code, r²SCAN single point with band energies (40 atoms, 32 k-points, bands at 4 k-points): 19 s on 4 vCPUs (Intel Xeon).", "Our DFT code, r²SCAN DFPT Γ-point phonons, permittivity and Born charges with their ground state (40 atoms, 3×3×3 k-mesh, further k-points of its own for the field's response): 97 s on 16 vCPUs (AMD EPYC).", "pydefect, finite-size charge corrections, 25 runs: 2 to 4 s each on 4 vCPUs, summing to 59 s.", "Its runs, timed or not, include those on the perfect crystal, and the semilocal search for the defect's structures."]}}